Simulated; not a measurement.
{"formula": "K3B6O10Cl", "space_group": "R3m", "property": "the band gap in the modified Becke–Johnson potential, a semilocal stand-in for a hybrid", "method": {"name": "the mBJ potential, starting from the crystal as relaxed in r²SCAN", "program": "VASP 6.6.1", "run_in": "mBJ", "in_general": "Tran and Blaha's potential (2009) is made for gaps. It is self-consistent on the ground state's structure and magnetic order, without spin–orbit coupling. In our tests against measured gaps, it erred by 0.2 eV without bias for 29 common s–p semiconductors, where r²SCAN was 0.55 too low. mBJ averaged 0.7 too low for wide-gap insulators, 0.4 for empty d shells and 1.3 for copper(I). Open d shells can be far off. VASP gives the potential and its levels, and our own scripts find the band edges.", "caveats": ["The authors of mBJ fitted its two parameters to the measured band gaps of 23 solids, and this crystal may have been among them."]}, "values": {"band_gap_in_mBJ_in_eV": 8.68, "excess_of_the_least_direct_gap_over_the_band_gap_in_mBJ_in_eV": 0}, "structure": {"cell": {"a": 10.073, "c": 8.86}, "sites": [["K", "9b", 0.1538, 0.8462, 0], ["B", "9b", 0.1506, 0.8494, 0.5538], ["B", "9b", 0.246, 0.754, 0.3354], ["O", "3a", 0, 0, 0.6601], ["O", "9b", 0.2228, 0.7772, 0.4925], ["O", "18c", 0.0994, 0.4319, 0.257], ["Cl", "3a", 0, 0, 0.2098]], "relaxed_in": "r²SCAN", "starting_structure": "a measured one from the Crystallography Open Database"}, "notes_on_the_results": {"notes": ["Band gap in mBJ, by VASP, on the structure that r²SCAN gave: 8.68 eV, direct, at Γ.", "The potential's strength c, which follows from the cell's mean of |∇ρ|/ρ, is 1.45. Becke and Johnson's own potential has c = 1.", "Band gap in r²SCAN itself, by our DFT code in the ground state: 6.11 eV, direct, at Γ."]}, "run_times": {"this_calculation": ["VASP, mBJ ground state and band-edge search (20 atoms, 54 k-points): 4.5 min on 16 vCPUs (AMD EPYC)."]}}